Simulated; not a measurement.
{"formula": "Pd3Ge", "space_group": "Pm-3m", "property": "optical response and colour of a metal", "method": {"name": "r²SCAN", "program": "dft", "known_error": "In our tests on 21 metals, its reflectance near 633 nm missed the measured one by 4 percentage points in the median, but by 19 to 28 in copper, TiN and AuAl₂, and in an earlier test by 38 in VN."}, "notes": ["The spectrum is that of independent particles, without local fields or spin–orbit coupling. The free electrons' damping isn't calculated, but taken as 0.1 eV. The transitions between bands are smeared by 0.1 eV, and their lifetimes, which would smooth peaks and dips, are left out.", "A reflectance is a flat surface's at normal incidence, and the colour is that of its mirror reflection in daylight. They and ε are means over polarisations. The film is free-standing and has that mean ε, and the sunlight is AM1.5G. The sphere is far smaller than the wavelength, and a value for a range is a mean over photon energy.", "The lowest plasmon is taken as the first energy at which ε₁ rises through zero with an ε₂ under 2, or under 5 if that zero is sharp. The strongest peak of energy loss can lie far higher. Over 8 eV ε₁ often grazes zero, so the plasmon can be many eV wide, and another zero could have counted. Its energy hasn't been tested against measurement."], "caution": "The crystal's structure or ground state is in some doubt; see the notes after the results.", "structure": {"cell": {"a": 3.895}, "sites": [["Pd", "3c", 0, 0.5, 0.5], ["Ge", "1a", 0, 0, 0]], "relaxed_in": "r²SCAN", "starting_structure": "a calculated one from the Alexandria database"}, "values": {"unscreened_plasma_energy_of_free_electrons_eV": 1.68, "lowest_plasmon_eV": 14.86, "interband_onset_eV": null, "reflectance_percent": {"450 nm": 65, "550 nm": 68, "633 nm": 68, "650 nm": 67}, "permittivity_at_633_nm": {"ε1": -2.9, "ε2": 49}, "interband_ε2": {"0.5 eV": 38, "0.75 eV": 37, "1 eV": 36, "1.25 eV": 40, "1.5 eV": 48, "2 eV": 48, "3 eV": 15, "5 eV": 6.6}, "plasmonic_quality_−ε1/ε2_at_633_nm": 0.06, "colour_CIELAB": {"L*": 86, "a*": -1, "b*": 2, "C*": 2}, "sunlight_absorbed_by_an_opaque_piece_percent": 36, "daylight_through_a_10_nm_film_percent": 10, "absorption_of_a_small_sphere_in_water_um2_per_um3": {"400 to 700 nm": 9.6, "700 to 1350 nm": 2.1}, "mean_interband_ε2_from_800_to_2500_nm": 39}, "ground_state": {"method": "r²SCAN", "program": "dft", "energy_above_hull_meV_per_atom": 90, "magnetic_order": "none"}, "notes_on_the_results": {"notes": ["The mean ε₁ first rises through zero at 0.15 eV, but with an ε₂ of 96 that is too damped to count as a plasmon. The lowest zero that is sharp, or has little loss, is the plasmon at 14.86 eV.", "Up to 8 eV, the mean ε₂ of the transitions between bands has a local peak of 58 at 1.7 eV. It is already over 1 at 0.3 eV, the lowest energy that is looked at, so no onset is given. A clear window, in which it stays under 1 just above the plasmon, is looked for only where the plasmon lies under 5 eV.", "The absorption of a small sphere of it in water has no strong, clear peak between 0.5 and 5 eV, but rises to 69 μm² per μm³ by 5 eV. The sphere's plasmon needs ε₁ near −3.5 and a small ε₂.", "The remaining notes are on the crystal's structure and ground state.", "The crystal lies 90 meV per atom above another structure of this formula, one built by analogy with a form of Pd₃Si, in space group Pnma."]}, "run_times": {"this_property": ["r²SCAN single point with independent-particle optics (4 atoms, 11×11×11 k-mesh, 69 bands, k·p interpolation between the k-points): 24 s on 4 vCPUs (AMD EPYC)."]}}